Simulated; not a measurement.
{"formula": "Sr3ZnPdO6", "space_group": "R-3c", "property": "point defect", "of": {"defect": "interstitial H"}, "method": {"name": "HSE06 supercell at one k-point, with the atoms held where r²SCAN left them after a search in PBEsol, and corrected for its size", "program": "VASP 6.6.1, with our DFT code for the band gap and the permittivities, and pydefect 0.10.1 for the correction"}, "notes": ["Charges from +1 to −1 were calculated, in a supercell of 66 atoms whose images lie 9.6 Å apart. There, at one mean-value k-point, away from Γ, VASP relaxed eleven defect structures with PBEsol, and then, with r²SCAN, the best at each charge that the defect held. A relaxation stops, often at its first step in the second functional, once it is predicted to gain under 4 meV more in the first or 8 meV in the second, and that gain is counted. One that runs out of steps may have up to 50 meV left. The size correction (after Kumagai and Oba) uses a static permittivity of 13.1 to 14.1 by axis.", "Only its likeliest places were calculated, so a lower one may have been missed. Only the nearest neighbours are listed, so longer bonds may be left out.", "The remaining notes are on the crystal's structure and ground state.", "The gap of an oxide of Zn, Cd, In or tetravalent Sn in r²SCAN is often half the real one."], "caution": "Some of these results are doubtful; see the notes after them.", "values": {"host_band_gap_eV": 3.83, "stable_charges": [1, 0, -1], "transition_levels": [{"charges": "+1/0", "above_valence_band_eV": 2.28, "below_conduction_band_eV": 1.54}, {"charges": "0/-1", "above_valence_band_eV": 2.87, "below_conduction_band_eV": 0.95}]}, "structure": {"cell": {"a": 9.607, "c": 11.12}, "sites": [["Sr", "18e", 0.3658, 0, 0.25], ["Zn", "6a", 0, 0, 0.25], ["Pd", "6b", 0, 0, 0], ["O", "36f", 0.0211, 0.1731, 0.3871]], "relaxed_in": "r²SCAN", "starting_structure": "a guess, made by putting other elements into another crystal's structure, and relaxing or resizing it with learned potentials"}, "ground_state": {"method": "r²SCAN", "program": "our DFT code", "energy_above_hull_meV_per_atom": 0, "magnetic_order": "none"}, "notes_on_the_results": {"notes": ["VASP then ran HSE06 on three of the defect's structures and on the perfect cell, with the atoms held. Those are the states that were stable in r²SCAN or might become so, and the hybrid hasn't tested any other charge. The valence-band top is the perfect cell's highest level, moved by r²SCAN's step from its k-point to the true top, and the gap of 3.8 eV is HSE06's by our DFT code.", "As the Fermi level rises through the gap, the defect's charge goes from +1 to 0, then −1. (+1/0) lies 2.28 eV above the valence-band top and 1.54 eV below the conduction-band bottom. (0/−1) lies 2.87 eV above the valence-band top and 0.95 eV below the conduction-band bottom.", "Counting from the valence-band top, the study from r²SCAN's energies, in the same gap, has (+1/0) at 2.47 eV; (0/−1) at 3.00 eV.", "At a charge of +1, it has 1 O at 0.98 Å. At a charge of 0, with one unpaired electron and 58% of the atoms' spin on one Pd, it has 1 O at 0.98 Å. At a charge of −1, it has 1 O at 1.02 Å, and one O atom has moved 1.0 Å away from it.", "In the study in r²SCAN, the last electron at a charge of −1 is bound hardly more deeply, if at all, than one that traps itself in the perfect crystal, which gains 0.93 eV with its self-interaction avoided. So it may belong or pass to the host, and that charge may not be stable. In such a compound of Pd, HSE06's gap may be too wide as well as too narrow, and the levels' depths err with it."], "on_the_method": {"known_error": "This sort of defect wasn't checked systematically, but donors' levels deeper than 0.1 eV were 0.3 eV from measured ones on average, and anion vacancies' 0.5 eV."}}, "run_times": {"this_property": ["Our DFT code, r²SCAN single point (22 atoms, 32 k-points): 18 s on 4 vCPUs (Intel Xeon).", "Our DFT code, HSE06 single point with band energies (22 atoms, 32 k-points, bands at 1 k-point): 82 s on 16 vCPUs (Intel Xeon).", "Our DFT code, r²SCAN single point with band energies (22 atoms, 80 k-points, bands at 4 k-points): 24 s on 4 vCPUs (Intel Xeon).", "Our DFT code, r²SCAN DFPT Γ-point phonons, permittivity and Born charges with their ground state (22 atoms, 54 k-points, further k-points of its own for the field's response): 45 s on 16 vCPUs (AMD EPYC).", "pydefect, finite-size charge corrections, 13 runs: 2 to 4 s each on 4 vCPUs (AMD EPYC), summing to 38 s.", "Its runs, timed or not, include those on the perfect crystal, and the semilocal search for the defect's structures."]}}